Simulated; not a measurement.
{"formula": "Mo5Si3", "space_group": "I4/mcm", "property": "dilute substitutional solute", "of": {"solute": "Cr"}, "method": {"name": "r²SCAN supercell, relaxed in a fixed cell and corrected for its strain", "program": "dft", "known_error": "In pure non-magnetic metals, plain r²SCAN missed 22 measured heats of solution by 0.13 eV on average and up to 0.5, 32 changes of volume by 0.6 Å³ and up to 3.8, with transition metals' the worst, and 18 bindings with a vacancy by 0.07 eV and up to 0.2, and all three heats at saturation were 0.3 to 0.7 eV too high; no compound was checked."}, "notes": ["One atom of Cr took the place of one of Mo or Si in a supercell of 48 atoms that repeats every 9.6 Å, and the atoms were relaxed in the fixed cell. Each of four unlike sites was calculated.", "No site between the atoms was calculated. Each relaxation kept its starting symmetry, so a lower form with less would have been missed. Zero-point motion and the entropy of vibrations are left out.", "An element's sites are numbered in the order in which the structure lists them."], "structure": {"cell": {"a": 9.64, "c": 4.895}, "sites": [["Mo", "4b", 0, 0.5, 0.25], ["Mo", "16k", 0.0768, 0.2239, 0], ["Si", "4a", 0, 0, 0.25], ["Si", "8h", 0.1672, 0.6672, 0]], "relaxed_in": "r²SCAN", "starting_structure": "a measured one from the Crystallography Open Database"}, "values": {"replaces": "Mo", "site": ["Mo", "4b", 0, 0.5, 0.25], "heat_of_solution_from_its_element_eV": -0.16, "chemical_potential_of_the_replaced_atom_for_that_heat_from_its_element_eV": -0.31, "heat_of_solution_at_saturation_eV": 0.11, "change_of_volume_Å3_per_solute_atom": -3.8, "solute_moment_μB": 1.3}, "ground_state": {"method": "r²SCAN", "program": "dft", "energy_above_hull_meV_per_atom": 0, "magnetic_order": "none"}, "notes_on_the_results": {"notes": ["Its heat of solution on Mo1 is −0.16 eV, counted from antiferromagnetic bcc Cr (space group Im-3m), so dissolving it gives off heat. That is for the growth of the host that favours the solute most, with a chemical potential, counted from the element at 0 K, of −0.31 eV for Mo, in equilibrium with solid MoSi₂ from the Materials Project. It would be 0.17 eV on Mo2, 1.03 eV on Si2 and 1.18 eV on Si1, in the growth that favours each. So those differences aren't site preferences. In a growth in which the host is poorest in Mo, the Cr prefers the site of Mo1 to that of Si2 by 1.39 eV. In a growth in which the host is poorest in Si, the Cr prefers the site of Mo1 to that of Si2 by 1.08 eV. At saturation the heat on Mo1 is 0.11 eV, with chemical potentials, counted from the elements at 0 K, of −0.15 eV for Cr and −0.19 eV for Mo, in equilibrium with solid Mo₄CrSi₃ (structure by analogy). That heat depends on how stable solid Mo₄CrSi₃ really is, for which only a predicted structure was used. The higher that is, the less dissolves. r²SCAN puts the magnetic metal Cr too low in energy beside many of its compounds, so a heat that is counted from it may be some tenths of an eV too high, above all where the solute loses its moment.", "Relaxing moves the nearest atoms: 2 Mo by 0.05 Å inwards on average; 4 Si by 0.06 Å inwards on average. By the cell's stress and the host's bulk modulus, each atom of Cr would shrink the crystal by 3.8 Å³, or 27% of a mean atom's volume. For the fixed cell's strain, 0.01 eV has been taken off its energy there. The Cr has a moment of 1.26 μB. A real solute's may fluctuate or be screened, which this calculation can't show, and its size and heat depend on it. The cell has a net moment of 1.03 μB, along the solute's. The host's largest moments, up to 0.12 μB, are on 2 Mo at 2.4 Å from the solute's site."]}, "run_times": {"this_property": ["Choice of a supercell: 2 s on 16 vCPUs (AMD EPYC).", "r²SCAN single point, 11 runs: from 39 s (48 atoms, 3×3×3 k-mesh, spin-polarised) to 4.5 min (48 atoms, 200 k-points, spin-polarised) on 16 vCPUs (AMD EPYC), summing to 19 min.", "r²SCAN relaxation in a fixed cell, 12 runs (48 atoms, 3×3×3 k-mesh): from 23 s (4 steps) to 2.0 min (spin-polarised, 5 steps) on 16 vCPUs (AMD EPYC), summing to 10 min.", "Together these used 7.7 vCPU-hours.", "Its runs, timed or not, include those on the perfect crystal, but not any shared ones behind its elements' energies and its competing phases."]}}